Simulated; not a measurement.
{"formula": "C20H12Cd3N2O12", "space_group": "P-1", "property": "relaxed structure and formation energy", "method": {"name": "r²SCAN+rVV10", "program": "dft", "known_error": "On molecular and organic crystals with hydrogen in our tests, none with a Hubbard U, it put 14 formation energies 0.1 eV per atom below their measured enthalpies, and made volumes 5% too small, on average. Its competing phases and elements may have used any of our builds. Put on one zero, their energies agreed within 0.13 meV per atom in nine of ten, but about one magnetic run in fifty ended in another state."}, "notes": ["The hull is built from a list of measured and predicted phases of these elements, in the same method. Most of those were relaxed by a learned potential and then loosely by DFT, which in a few left the potential's cell as it was.", "The formation energy leaves out zero-point energy, which matters with so much hydrogen, and in our tests those of compounds rich in N–H bonds lay 0.06 to 0.19 eV per atom below their measured enthalpies.", "An organic compound can lie far above the hull and still keep, since its bonds change only over high barriers.", "The groups are judged by their atoms' distances, and leave out bonds to metals.", "A label such as H1 counts that element's sites, in the structure's order.", "The formation energy is relative to N₂ molecules, H₂ molecules, hcp Cd, graphite and O₂ molecules.", "Our list of phases has no other structure of this formula, so none was compared.", "The gap in r²SCAN+rVV10 is typically 20 to 30% too narrow, by our tests."], "structure": {"cell": {"a": 8.072, "b": 8.022, "c": 8.332, "alpha": 73.99, "beta": 81.93, "gamma": 65.85}, "sites": [["N", "2i", 0.3452, 0.2535, 0.3224], ["H", "2i", 0.1244, 0.5721, 0.1069], ["H", "2i", 0.1391, 0.1453, 0.5576], ["H", "2i", 0.3709, 0.4556, 0.6494], ["H", "2i", 0.3964, 0.1891, 0.4384], ["H", "2i", 0.4024, 0.423, 0.0972], ["H", "2i", 0.4954, 0.4274, 0.2747], ["Cd", "1a", 0, 0, 0], ["Cd", "2i", 0.3868, 0.9907, 0.2075], ["C", "2i", 0.057, 0.5055, 0.2101], ["C", "2i", 0.0629, 0.2663, 0.462], ["C", "2i", 0.1252, 0.6666, 0.5329], ["C", "2i", 0.1327, 0.4258, 0.7814], ["C", "2i", 0.1547, 0.3494, 0.3316], ["C", "2i", 0.2163, 0.7727, 0.4038], ["C", "2i", 0.2243, 0.5114, 0.6547], ["C", "2i", 0.2377, 0.267, 0.9149], ["C", "2i", 0.3578, 0.819, 0.8198], ["C", "2i", 0.4647, 0.3378, 0.2161], ["O", "2i", 0.1443, 0.8654, 0.2648], ["O", "2i", 0.1566, 0.1795, 0.0253], ["O", "2i", 0.239, 0.7713, 0.9118], ["O", "2i", 0.3409, 0.9872, 0.7581], ["O", "2i", 0.3633, 0.7737, 0.441], ["O", "2i", 0.406, 0.2256, 0.9249]], "relaxed_in": "r²SCAN+rVV10", "before_relaxation": {"source": "a measured one from the Crystallography Open Database", "space_group": "P-1", "cell": {"a": 8.086, "b": 8.186, "c": 8.489, "alpha": 72.65, "beta": 81.68, "gamma": 65.77}, "sites": [["N", "2i", 0.3463, 0.2463, 0.3168], ["H", "2i", 0.1186, 0.5569, 0.1221], ["H", "2i", 0.1316, 0.1626, 0.5437], ["H", "2i", 0.3494, 0.4681, 0.6508], ["H", "2i", 0.383, 0.173, 0.43], ["H", "2i", 0.4111, 0.4104, 0.1083], ["H", "2i", 0.4955, 0.4039, 0.2668], ["Cd", "1a", 0, 0, 0], ["Cd", "2i", 0.3874, 0.9906, 0.206], ["C", "2i", 0.059, 0.5004, 0.2087], ["C", "2i", 0.0657, 0.2637, 0.4607], ["C", "2i", 0.122, 0.6665, 0.5322], ["C", "2i", 0.13, 0.4294, 0.7797], ["C", "2i", 0.156, 0.345, 0.329], ["C", "2i", 0.2116, 0.7733, 0.4025], ["C", "2i", 0.2233, 0.5131, 0.6537], ["C", "2i", 0.2389, 0.266, 0.9138], ["C", "2i", 0.3559, 0.8252, 0.8227], ["C", "2i", 0.4689, 0.3299, 0.2114], ["O", "2i", 0.1415, 0.8621, 0.263], ["O", "2i", 0.1591, 0.1778, 0.0223], ["O", "2i", 0.2362, 0.7773, 0.9148], ["O", "2i", 0.3408, 0.9915, 0.76], ["O", "2i", 0.3596, 0.7789, 0.4365], ["O", "2i", 0.4054, 0.2237, 0.9228]]}}, "values": {"formation_energy_eV_per_atom": -0.565, "energy_above_hull_meV_per_atom": 169, "cohesive_energy_eV_per_atom": 5.26, "band_gap_eV": 2.86, "gap_is_direct": false, "least_direct_gap_eV": 2.88, "density_g_per_cm3": 2.84, "volume_Å3_per_atom": 9.65, "magnetic_order": "none", "covalent_groups_of_non_metals_per_formula_unit": {"C10H6NO6": 2}, "dimensions_of_bonding": 3, "is_polar": false, "nearest_neighbours_Å": {"N–H": 1.02, "H–C": 1.08, "C–O": 1.26, "C–C": 1.39, "Cd–O": 2.25}, "neighbours": {"N": "1 H at 1.02 Å, 2 C at 1.41 and 1.46 Å (C–N–C 123°) and 1 Cd at 2.43 Å", "H1, H2, H3, H5 and H6": "1 C at 1.08 to 1.09 Å", "H4": "1 N at 1.02 Å, facing 1 O at 2.46 Å (N–H···O 127°)", "Cd1": "6 O (2 at 2.25, 2 at 2.33 and 2 at 2.40 Å) [CdO₆ octahedron, angles 72 to 108°]", "Cd2": "6 O at 2.27 to 2.61 Å and 1 N at 2.43 Å", "C1, C2 and C7": "1 H at 1.08 to 1.09 Å and 2 C at 1.39 to 1.40 Å (C–C–C 119 to 120°)", "C3 and C4": "3 C at 1.39 to 1.49 Å", "C5": "2 C at 1.39 and 1.40 Å and 1 N at 1.41 Å", "C6, C8 and C9": "2 O at 1.26 to 1.27 Å (120 to 124° apart) and 1 C at 1.48 to 1.53 Å", "C10": "2 H at 1.09 Å (108° apart), 1 N at 1.46 Å and 1 C at 1.53 Å (N–C–C 109°)", "O1 and O2": "1 C at 1.26 to 1.27 Å and 2 Cd at 2.30 to 2.48 Å", "O3, O4 and O5": "1 C at 1.26 to 1.27 Å and 1 Cd at 2.25 to 2.34 Å (C–O–Cd 96 to 117°)", "O6": "1 C at 1.27 Å and 2 Cd at 2.28 and 2.61 Å"}, "shortest_distances_of_other_pairs_Å": {"Cd–C": 2.72, "Cd–Cd": 3.67}, "lowest_mixture_of_other_formulas": [{"formula": "(NH4)2CO3·H2O", "space_group": "Pnma", "share_of_atoms": 0.347, "formation_energy_eV_per_atom": -0.855, "structure_is_from": "OQMD"}, {"formula": "C", "share_of_atoms": 0.347}, {"formula": "CdCO3", "space_group": "R-3c", "share_of_atoms": 0.204, "formation_energy_eV_per_atom": -1.547, "structure_is_from": "the Materials Project"}, {"formula": "Cd(OH)2", "space_group": "Cm", "share_of_atoms": 0.102, "formation_energy_eV_per_atom": -1.19, "structure_is_from": "the Materials Project"}], "energy_above_that_mixture_meV_per_atom": 169}, "measured": ["Measured at 150 K: a = 8.086 Å, b = 8.186 Å, c = 8.489 Å, α = 72.65°, β = 81.68° and γ = 65.77° (Rixson et al., CrystEngComm, 2022; COD 7244144). The relaxed volume is 3.3% smaller. In the measured cell, the relaxed fractional coordinates put every atom but H within 0.09 Å of its measured place, and every H within 0.24 Å. A measured place of H is often rough, above all where it was found with X-rays, which hardly see H and put it too near the atom that it is bonded to."], "notes_on_the_results": {"notes": ["DFT reaches this structure both by itself and after a learned potential has taken the relaxation's first steps. No distortion of lower symmetry was looked for, except any that an order of spins or orbitals brings, so the crystal may be unstable against one.", "Through its 6 O, Cd1 shares edges with 2 Cd. Through its 1 N and 6 O, Cd2 shares edges with 2 Cd. That count leaves out C.", "No moments survive from a start with parallel spins.", "The band gap is indirect, from the zone-boundary point k = (0.5, 0.5, 0.5) to the zone-boundary point k = (0.5, 0, 0.5). The least direct gap lies at the zone-boundary point k = (0.5, 0, 0.5). Here k is in the reciprocal axes of the conventional cell."]}, "run_times": {"relaxation_and_ground_state": ["The learned potential PET-MAD, first guess at the structure, which DFT may not use (49 atoms): 20 s on 4 vCPUs (Intel Xeon).", "r²SCAN+rVV10 single point, 3 runs (49 atoms): from 16 s (3×3×3 k-mesh, spin-polarised) to 54 s (100 k-points) on 16 vCPUs, summing to 95 s.", "r²SCAN+rVV10 relaxation, 3 runs (49 atoms): from 19 s (3×3×3 k-mesh, 2 steps) to 36 s (3×3×3 k-mesh, 11 steps) on 16 vCPUs (AMD EPYC), summing to 87 s.", "r²SCAN+rVV10 single point with band energies, 3 runs (49 atoms, 3×3×3 k-mesh): from 20 s (bands at 45 k-points) to 32 s (bands at 108 k-points) on 16 vCPUs (AMD EPYC), summing to 72 s.", "Together these used 69 vCPU-minutes."]}}